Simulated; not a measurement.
{"formula": "KLiBaF4", "space_group": "Cmcm", "property": "refractive index and optical absorption", "method": {"name": "r²SCAN by independent particles, moved to HSE06's gap, without excitons, local fields, phonons or spin–orbit coupling", "program": "dft", "known_error": "In our tests on 54 crystals with direct gaps over 1.2 eV, it missed the refractive index measured below the gap by 3% on average, while Abbe numbers were about a quarter too high, and absorption near the edge was often only half the measured."}, "notes": ["The onsets rest on HSE06's gap, which is too narrow in such halides, and leave out excitons, which lower a real edge and so take back part of that error. In our tests on five, that gap lay from 1.5 eV under the measured edge of absorption to 0.3 above it.", "The remaining notes are on the crystal's structure and ground state.", "The gap of a halide in r²SCAN is typically 25 to 35% too narrow, by our tests."], "structure": {"cell": {"a": 5.518, "b": 13.799, "c": 5.479}, "sites": [["K", "4c", 0, 0.1094, 0.25], ["Li", "4c", 0, 0.7625, 0.25], ["Ba", "4c", 0, 0.3816, 0.25], ["F", "4c", 0, 0.5727, 0.25], ["F", "4c", 0, 0.9112, 0.25], ["F", "8d", 0.25, 0.25, 0]], "relaxed_in": "r²SCAN", "starting_structure": "a calculated one from the Alexandria database"}, "values": {"refractive_index_at_long_wavelengths": 1.49, "electronic_permittivity": 2.21, "refractive_index_at_589_nm": 1.5, "refractive_index_at_589_nm_by_polarisation": {"along a": 1.49, "along b": 1.5, "along c": 1.49}, "birefringence_at_long_wavelengths": 0.01, "birefringence_at_589_nm": 0.01, "abbe_number": 96, "onset_of_direct_absorption_at_1_per_μm_eV": 9.06, "onset_above_band_gap_eV": 0.19, "onset_of_direct_absorption_at_10_per_μm_eV": 9.78, "direct_absorption_at_589_nm_per_μm": 0, "efficiency_of_an_ideal_solar_cell_0.5_μm_thick_by_direct_absorption_percent": 0.0}, "ground_state": {"method": "r²SCAN", "program": "dft", "energy_above_hull_meV_per_atom": 16, "magnetic_order": "none"}, "notes_on_the_results": {"notes": ["Every transition is moved up by 1.31 eV, which makes the least direct gap 8.87 eV, as in HSE06. That is also its band gap.", "The transition across r²SCAN's least direct gap, at Γ, is forbidden or nearly so: its Kane energy 2|p|²/m is under 0.01 eV. The first transition at that point whose mean Kane energy is 1 eV or more lies 0.18 eV higher.", "The polarisations' onsets lie close together: their spread, from where one reaches 1 per μm to where all do, is 0.04 eV.", "Up to 16 eV, the mean ε₂, smoothed by 0.1 eV, has a peak of 2.8 at 11.8 eV."]}, "run_times": {"this_property": ["HSE06 single point with band energies (14 atoms, 36 k-points, bands at 3 k-points): 21 s on 16 vCPUs (Intel Xeon).", "r²SCAN single point with independent-particle optics (14 atoms, 72 k-points, 36-point k-mesh for the optics, 114 bands, k·p interpolation between the k-points): 90 s on 4 vCPUs (Intel Xeon).", "r²SCAN single point with independent-particle optics (14 atoms, 72 k-points, 1 k-point for the optics, 46 empty bands): 28 s on 4 vCPUs (Intel Xeon).", "Together these used 13 vCPU-minutes."]}}